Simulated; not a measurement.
{"formula": "K3CuSn4", "space_group": "Pmmn", "property": "electric field gradients and quadrupole couplings", "method": {"name": "r²SCAN", "program": "dft", "known_error": "In our tests on 74 crystals, 83 quadrupole couplings of various elements lay typically 10% from the measured ones, and within 25% four times in five, though small ones can be far off."}, "notes": ["The gradients are for atoms at rest. Vzz is the tensor's principal value of largest size. A coupling is the size of eQVzz/h, for the isotope's tabulated quadrupole moment Q (Stone, IAEA, INDC(NDS)-0833, 2021). A site's number counts its element's sites in the structure's order.", "Spin–orbit coupling is left out, which can move the gradients at and beside Sn. In our tests it moved some heavy elements' by next to nothing, and Bi's in Bi₂Se₃ by over half.", "The remaining notes are on the crystal's structure and ground state.", "In an intermetallic compound, boride, carbide or silicide of a transition metal, the gap in r²SCAN can be too wide as well as too narrow."], "structure": {"origin_choice": 2, "cell": {"a": 7.041, "b": 12.676, "c": 6.352}, "sites": [["K", "2a", 0.25, 0.25, 0.0506], ["K", "4e", 0.25, 0.0074, 0.6617], ["Cu", "2b", 0.25, 0.75, 0.8124], ["Sn", "4e", 0.25, 0.6302, 0.1555], ["Sn", "4f", 0.5325, 0.25, 0.5301]], "relaxed_in": "r²SCAN", "starting_structure": "a calculated one from the Alexandria database"}, "values": {"sites": {"K1": {"Vzz_1e21_V_per_m2": 2.51, "asymmetry": 0.43, "isotope": "39K", "quadrupole_coupling_size_MHz": 3.66, "highest_NQR_line_MHz": 1.88}, "K2": {"Vzz_1e21_V_per_m2": -1.29, "asymmetry": 0.3, "isotope": "39K", "quadrupole_coupling_size_MHz": 1.88, "highest_NQR_line_MHz": 0.952}, "Cu": {"Vzz_1e21_V_per_m2": -6.78, "asymmetry": 0.21, "Vzz_axis": "along c", "isotope": "63Cu", "quadrupole_coupling_size_MHz": 36.0, "highest_NQR_line_MHz": 18.2}, "Sn1": {"Vzz_1e21_V_per_m2": -7.3, "asymmetry": 0.36}, "Sn2": {"Vzz_1e21_V_per_m2": 7.24, "asymmetry": 0.79}}}, "ground_state": {"method": "r²SCAN", "program": "dft", "energy_above_hull_meV_per_atom": 2, "magnetic_order": "none"}, "notes_on_the_results": {"notes": ["By Löwdin's projections, Cu's d orbitals hold 9.81 electrons, and dxy + dx²−y² − (dxz + dyz)/2 − dz² is +0.07, with z along the axis of Vzz. These counts move charge from anions to cations, so they compare only between sites with like neighbours, and to about 0.03 electron. A positive imbalance makes Vzz more positive, but uneven p orbitals, which aren't counted, often outweigh it."]}, "run_times": {"this_property": ["r²SCAN single point with electric field gradients (16 atoms, 72 k-points): 64 s on 4 vCPUs (Intel Xeon).", "r²SCAN single point (16 atoms, 72 k-points): 1.7 min on 4 vCPUs (Intel Xeon).", "Together these used 11 vCPU-minutes."]}}